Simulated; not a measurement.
{"material": "amorphous Ge₃₁Sb₁₁Te₅₈", "family": "selector and phase-change alloys", "design": {"base": "Te", "second": "Sb", "second_percent": 11, "third": "Ge", "third_percent": 31, "fourth": null, "fourth_percent": 0}, "nominal_atomic_percent": {"Ge": 31.0, "Sb": 11.0, "Te": 58.0}, "method": "One cell of this glass, which learned potentials quenched from the melt and DFT then relaxed. One cell's values scatter about the glass's. The melts were cooled under a load, which was chosen to bring six trial glasses near their measured densities. So fast a quench leaves more disorder than a real glass has, and the composition may really crystallise or unmix. VASP then calculated the cells in r²SCAN+rVV10 at one k-point, without spin. A cell counts as relaxed if no force is over 0.15 eV/Å. A learned potential proposes how the ions follow a strain or a field, and directions in which it slides are pinned. That can leave one cell's modulus a fifth too high. The moduli are Voigt's averages, an upper bound. Neighbours are counted within 0.4 Å of the sum of their covalent radii but not across four-membered rings, and their means are over the atoms. The mean bond length averages each kind of bond's median. The formation energy is from the elements' crystals and molecules, whose runs had their own cutoff and k-meshes, with no correction. The electrons' responses are plain r²SCAN's. The spectrum is of independent electrons on a finer mesh, with the empty bands raised by HSE06's shift. Tauc's line is fitted where α is 100,000 to 400,000 per cm. The index is at 1550 nm, from that spectrum alone. The index leaves out the defects' absorption, below the Tauc gap or under 0.25 eV in r²SCAN. A nearly gapless cell's index can be a fifth from the others'.", "check_against_measurements": {"summary": "Against measurements on chalcogenide films and glasses, this method's mean error, and its root-mean-square error in a change, were: density 3% low and 4% (32 cases, and 1 with no value); Young's modulus 14% low and 20% (32 cases); index 7% high and 11% (18 cases); dielectric constant κ 4% high and 24% (8 cases, and 2 with no value); Tauc gap 22% low and 29% (27 cases). Over amorphous materials of all sorts, they were 1% high and 2% for 50 bond lengths, and 1% high and 13% for 53 coordination numbers. Between like materials the Tauc gap did no better than predicting no change. There were too few cases to judge dielectric constant κ. No formation energy or thermal conductivity was compared.", "properties": {"density": {"bar": "met", "least_change_taken_as_resolved": "10%"}, "Young's modulus": {"bar": "missed, with an error in a change of 20%, against a bar of 13% and 44% for predicting no change", "least_change_taken_as_resolved": "22%"}, "refractive index": {"bar": "missed, with an error in a change of 11%, against a bar of 3.5% and 22% for predicting no change", "least_change_taken_as_resolved": "13%"}, "mean bond length": {"bar": "missed, with an error in a change of 2.7% among films, against a bar of 2% and 22% for predicting no change", "least_change_taken_as_resolved": "4%"}, "mean coordination number": {"bar": "missed, with an error in a change of 13% (15% among films), against a bar of 10% and 69% for predicting no change", "least_change_taken_as_resolved": "17%"}}, "failed": {"Tauc gap, between like materials": "an error in a change of 29%, against a bar of 9% and 24% for predicting no change"}}, "atoms_in_the_cell": {"Ge": 30, "Sb": 10, "Te": 56}, "density_g_per_cm3": 5.631, "youngs_modulus_gpa": 27.771, "mean_coordination": 2.833, "mean_bond_length_angstrom": 2.761, "formation_energy_ev_per_atom": 0.036, "bulk_modulus_gpa": 19.952, "shear_modulus_gpa": 10.951, "failures": [], "structure_from_the_learned_potential": {"cubic_cell_side_angstrom": 14.553, "positions_angstrom": {"Ge": [[4.203, 13.378, 14.456], [9.322, 5.22, 4.759], [3.821, 12.186, 10.425], [11.002, 3.674, 10.431], [0.946, 9.741, 10.54], [6.22, 8.452, 12.81], [4.733, 4.259, 12.662], [10.503, 10.171, 7.604], [11.946, 7.628, 10.051], [7.411, 9.428, 9.148], [7.298, 13.075, 8.963], [2.313, 10.41, 6.409], [12.061, 1.188, 1.403], [13.712, 8.478, 7.067], [14.073, 9.721, 2.93], [13.828, 7.723, 13.89], [5.398, 13.698, 7.366], [7.184, 4.148, 3.917], [9.218, 1.595, 8.094], [6.058, 2.851, 5.665], [0.522, 13.166, 2.815], [7.814, 4.678, 14.418], [4.568, 6.434, 6.737], [10.2, 8.58, 5.706], [11.233, 13.952, 12.921], [7.097, 12.414, 1.997], [1.333, 3.931, 4.44], [3.625, 11.874, 3.208], [4.066, 7.496, 9.706], [14.52, 4.541, 11.934]], "Sb": [[1.817, 6.73, 13.884], [2.21, 1.223, 11.887], [3.196, 2.863, 8.043], [11.205, 11.805, 1.558], [6.539, 10.512, 5.599], [7.565, 8.208, 1.849], [3.546, 2.398, 14.263], [12.853, 1.203, 9.962], [8.306, 14.537, 0.633], [12.41, 3.231, 6.407]], "Te": [[5.446, 6.128, 4.064], [2.487, 7.858, 1.856], [7.695, 0.865, 6.122], [8.711, 8.586, 13.879], [8.507, 0.428, 10.269], [4.454, 0.382, 9.52], [11.212, 3.367, 3.821], [8.713, 10.562, 3.099], [10.274, 14.225, 2.871], [0.894, 7.726, 8.899], [12.763, 11.687, 4.007], [14.085, 1.903, 12.658], [13.416, 5.535, 4.048], [2.251, 13.0, 12.731], [5.443, 6.238, 14.31], [9.284, 12.358, 13.577], [11.473, 0.612, 7.191], [11.621, 6.87, 7.303], [3.041, 14.477, 1.916], [1.441, 10.601, 1.413], [3.207, 4.971, 2.595], [12.28, 13.072, 10.73], [12.366, 8.511, 1.39], [10.38, 1.799, 13.395], [14.39, 1.306, 2.982], [0.473, 7.981, 4.745], [12.327, 5.472, 13.481], [9.514, 4.163, 8.218], [9.574, 6.325, 2.33], [2.035, 5.335, 6.69], [13.378, 4.552, 9.489], [5.876, 13.182, 4.179], [1.973, 12.873, 5.194], [7.775, 7.811, 6.478], [3.162, 5.061, 10.701], [1.085, 4.258, 0.517], [0.049, 1.389, 5.87], [8.982, 12.191, 7.024], [13.482, 9.753, 12.267], [5.824, 4.224, 7.892], [10.015, 9.627, 10.109], [5.769, 0.529, 13.267], [13.187, 13.491, 0.149], [4.064, 9.34, 4.514], [6.752, 2.853, 1.687], [7.073, 3.44, 11.997], [6.804, 11.512, 11.001], [5.299, 11.08, 0.545], [10.288, 6.069, 11.648], [13.021, 10.924, 7.644], [6.729, 7.167, 10.478], [1.174, 12.041, 9.369], [0.85, 0.809, 8.793], [3.675, 1.821, 5.381], [3.257, 9.328, 11.746], [4.616, 10.899, 7.836]]}}, "structure_relaxed_by_dft": {"cubic_cell_side_angstrom": 14.595, "positions_angstrom": {"Ge": [[4.226, 13.323, 14.503], [9.392, 5.26, 4.652], [3.665, 12.425, 10.496], [11.039, 3.673, 10.52], [0.974, 9.845, 10.561], [6.259, 8.467, 12.911], [4.816, 4.168, 12.642], [10.551, 10.202, 7.507], [12.2, 7.47, 10.031], [7.7, 9.115, 9.421], [7.356, 13.098, 8.825], [2.241, 10.511, 6.484], [12.1, 1.099, 1.408], [13.843, 8.467, 6.994], [14.115, 9.784, 2.902], [13.853, 7.867, 13.922], [5.292, 13.856, 7.418], [7.225, 4.153, 3.955], [9.182, 1.605, 8.16], [6.071, 2.826, 5.695], [0.524, 13.354, 2.706], [7.849, 4.67, 14.422], [4.604, 6.537, 6.721], [10.115, 8.39, 5.806], [11.211, 13.94, 13.018], [7.153, 12.353, 1.992], [1.308, 3.952, 4.371], [3.6, 11.936, 3.215], [4.118, 7.534, 9.741], [14.538, 4.547, 12.088]], "Sb": [[1.818, 6.832, 13.796], [2.143, 1.235, 11.945], [3.189, 3.001, 8.089], [11.173, 11.807, 1.656], [6.414, 10.686, 5.595], [7.541, 8.219, 1.815], [3.634, 2.334, 14.262], [12.83, 1.199, 10.003], [8.337, 0.045, 0.685], [12.449, 3.195, 6.423]], "Te": [[5.621, 6.254, 4.139], [2.568, 7.985, 1.712], [7.816, 0.897, 6.055], [8.761, 8.618, 13.909], [8.576, 0.295, 10.324], [4.453, 0.485, 9.671], [11.258, 3.387, 3.841], [8.697, 10.445, 3.26], [10.313, 14.245, 2.988], [0.928, 7.774, 8.933], [12.776, 11.69, 4.054], [14.046, 1.91, 12.784], [13.518, 5.599, 4.001], [2.136, 13.107, 12.844], [5.444, 6.194, 14.335], [9.18, 12.415, 13.626], [11.452, 0.636, 7.264], [11.766, 6.784, 7.33], [3.067, 14.472, 1.939], [1.423, 10.672, 1.337], [3.159, 5.063, 2.547], [12.424, 13.122, 10.838], [12.368, 8.544, 1.419], [10.242, 1.751, 13.455], [14.445, 1.442, 2.893], [0.582, 7.975, 4.61], [12.368, 5.572, 13.549], [9.482, 4.177, 8.346], [9.485, 6.22, 2.13], [2.055, 5.434, 6.6], [13.46, 4.637, 9.637], [5.891, 13.232, 4.186], [1.939, 12.919, 5.166], [7.679, 8.036, 6.958], [3.181, 5.096, 10.806], [1.249, 4.34, 0.463], [14.582, 1.313, 5.819], [9.056, 12.258, 6.893], [13.545, 9.935, 12.314], [5.848, 4.274, 7.9], [10.2, 9.588, 10.039], [5.815, 0.45, 13.339], [13.195, 13.394, 0.191], [3.991, 9.393, 4.561], [6.808, 2.891, 1.678], [7.125, 3.288, 11.974], [6.848, 11.28, 10.711], [5.284, 10.986, 0.573], [10.331, 6.086, 11.653], [13.079, 10.864, 7.752], [6.785, 7.001, 10.664], [1.17, 12.159, 9.307], [0.763, 0.956, 8.755], [3.701, 1.784, 5.497], [3.301, 9.383, 11.75], [4.521, 11.122, 7.856]]}}, "run_times": ["melt and quench on a learned NEP in LAMMPS, and an anneal on PET-MAD-S 1.6, 6 runs (96 to 104 atoms): 940 to 1,360 s each on 4 vCPUs (AMD EPYC).", "r²SCAN+rVV10 relaxation in VASP, 6 runs (96 to 104 atoms): 573 to 1,409 s each on 16 vCPUs (AMD EPYC, Intel Xeon).", "r²SCAN response to a field in VASP, with no result, 3 runs: 68 to 140 s each on 16 vCPUs (AMD EPYC).", "r²SCAN+rVV10 elastic constants in VASP, 6 runs (96 to 104 atoms): 763 to 1,291 s each on 16 vCPUs (AMD EPYC, Intel Xeon).", "HSE06 levels in VASP, 4 runs (96 to 104 atoms): 227 to 342 s each on 16 vCPUs (AMD EPYC, Intel Xeon).", "r²SCAN optical spectrum in VASP, 4 runs (96 to 104 atoms): 441 to 1,061 s each on 16 vCPUs (AMD EPYC).", "r²SCAN response to a field in VASP (104 atoms): 5,104 s on 16 vCPUs (AMD EPYC).", "r²SCAN+rVV10 force constants in VASP (104 atoms): 682 s on 16 vCPUs (AMD EPYC)."]}